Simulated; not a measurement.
{"formula": "TeSe2", "space_group": "R-3m", "property": "point defect", "of": {"defect": "Te vacancy"}, "method": {"name": "r²SCAN+rVV10 supercell at one k-point, searched from several starting structures in PBEsol, corrected for its size, and set against HSE06's band edges", "program": "VASP 6.6.1, with our DFT code for the band edges and the permittivity, and pydefect 0.10.1 for the correction", "known_error": "This sort of defect wasn't checked systematically, but donors' levels deeper than 0.1 eV were 0.4 eV from measured ones on average, and anion vacancies' 0.6 eV; formation energies were 0.5 eV off for Schottky and Frenkel pairs, nearly all in halides, and a like calculation of neutral oxygen vacancies was 0.8 eV off."}, "notes": ["The remaining notes are on the crystal's structure and ground state.", "The ground state's two gaps alone don't show whether spin–orbit coupling has inverted the bands.", "With spin–orbit coupling a gap in r²SCAN+rVV10 is usually too narrow, unless the bands are inverted, so it needn't be nearer the real one than the gap without."], "caution": "Some of these results are doubtful; see the notes after them.", "values": {"host_band_gap_eV": 0.41, "stable_charges": [4, 2, 0, -4], "further_charges_may_be_stable": true, "transition_levels": [{"charges": "+4/+2", "above_valence_band_eV": 0.14, "below_conduction_band_eV": 0.27}, {"charges": "+2/0", "above_valence_band_eV": 0.18, "below_conduction_band_eV": 0.23}, {"charges": "0/-4", "above_valence_band_eV": 0.37, "below_conduction_band_eV": 0.04}], "formation_energy_with_fermi_level_at_valence_band_top_eV": {"+4": 0.57, "+2": 0.85, "0": 1.22, "-1": 1.82, "-2": 2.04, "-4": 2.68}, "formation_energy_with_fermi_level_in_mid_gap_eV": 1.22, "growth_for_these_energies": {"favours_the_defect": "most", "chemical_potentials_from_elements_at_0_K_eV": {"Te": -0.03}, "in_equilibrium_with": ["the phases into which the crystal would decompose, in its place", "elemental Se", "solid TeSe from the Materials Project"]}}, "structure": {"cell": {"a": 3.937, "c": 18.792}, "sites": [["Te", "3a", 0, 0, 0], ["Se", "6c", 0, 0, 0.2448]], "relaxed_in": "r²SCAN+rVV10", "starting_structure": "a calculated one from the Alexandria database"}, "ground_state": {"method": "r²SCAN+rVV10", "program": "our DFT code", "energy_above_hull_meV_per_atom": 19, "magnetic_order": "none"}, "notes_on_the_results": {"notes": ["Charges from +4 to −4 were calculated, in a supercell of 48 atoms whose images lie 11.0 Å apart. There, at one mean-value k-point, away from Γ, VASP relaxed 54 defect structures with PBEsol, and then, with r²SCAN+rVV10, the best at each charge that the defect held. A relaxation stops, often at its first step in the second functional, once it is predicted to gain under 4 meV more in the first or 8 meV in the second, and that gain is counted. One that runs out of steps may have up to 50 meV left. The size correction (after Kumagai and Oba) uses a static permittivity of 10 to 165 by axis, from our DFT code's perturbation theory with r²SCAN. That functional gives this crystal a direct gap of only 0.25 eV, so the permittivity is a rough one, from a coarse k-mesh that avoids the points of high symmetry.", "Aligned by the mean electrostatic potential, HSE06's valence-band top lies 0.11 eV below r²SCAN+rVV10's, and its conduction-band bottom 0.08 eV above r²SCAN+rVV10's, whose gap is 0.22 eV with the supercell's settings. These values leave out spin–orbit coupling, which narrows the ground state's gap by 0.12 eV. Unless it is said below, a deep level stays put while those edges move, so its depth changes by that edge's shift.", "The level (+4/+2) takes more than one electron at once, and there the charge +3 lies at most 0.14 eV higher (which is what a free hole adds to the charge of +2), so the size of any negative U isn't known. The level (+2/0) takes more than one electron at once (negative U), and there the charge +1 lies 0.22 eV higher by a hydrogen-like estimate. The level (0/−4) takes more than one electron at once (negative U), and there the charge −1 lies 0.24 eV higher, −2 lies 0.09 eV higher and −3 lies at most 0.12 eV higher (as 0 with free electrons).", "At a charge of −4, its 6 nearest Se (at first 2.82 Å away) move by under 0.05 Å on average. At a charge of 0, one Se atom nearby moves 2.5 Å, into the empty site, and then has 4 Se at 2.61 to 2.74 Å. At a charge of +2, one Se atom nearby moves 3.0 Å, into the empty site, and then has 5 Se at 2.38 to 2.76 Å. At a charge of +4, one Se atom nearby moves 2.5 Å, into the empty site, and then has 2 Se at 2.33 to 2.37 Å, while one other Se atom moves 2.4 Å towards the site, and 7 atoms have between them formed 5 Se–Se bonds of 2.33 to 2.44 Å.", "At a charge of −2 it or the atoms near it can rearrange, but the best such structure that was found misses being stable by 0.09 eV where it comes nearest: one Se atom nearby moves 2.5 Å, into the empty site, and then has 2 Se at 2.36 Å.", "These energies put the crystal 15 meV per atom above its competing phases of other formulas, which is within the functional's error, so it is taken as level with them, which narrows the chemical potentials' range or fixes them.", "At a charge of −2 or above, the vacancy's holes can bond the anions around it in many ways. So further starting structures brought those anions together, or moved one towards the empty site. The most promising new structures, if any, were also relaxed in r²SCAN+rVV10, and count where it finds them clearly lower. A still lower one isn't ruled out. That near the valence-band top, and at so high a charge, (+4/+2) and (+2/0) may not lie in the gap at all, given the error of the correction for the cell's size. That near the conduction-band bottom, and at so high a charge, (0/−4) may not lie in the gap at all, given the error of the correction for the cell's size.", "Where this defect's charge is +4, an atom has left its site, or a carrier lies some way off, so the defect has no clear centre. The size correction's point charge is then put at whichever of several places, among the defect's parts, makes the correction largest. One point charge describes so extended a defect only roughly, so that energy and its levels are less sure.", "The level (0/−4) lies inside r²SCAN's own conduction band, and would leave the gap if it moved with that edge to HSE06's. At a charge of 0 and +2 it has in effect become Se on Te's site beside a vacancy of Se. No barrier to that change was calculated, so a plain vacancy may persist, with other levels. Only the nearest neighbours are listed, so longer bonds may be left out.", "The charge +2 is stable by only 0.04 eV, which is within this method's error, so it may not be stable at all.", "Any figure here that rests on the energy at a charge of +3 may be only rough. The size correction takes the defect for one point charge, which fits at least one of its states there poorly.", "The remaining notes are on the crystal's structure and ground state.", "The crystal lies 19 meV per atom above another structure of this formula, one from the Materials Project in space group C2, whose strongest bonds, judged by their lengths, form chains.", "In r²SCAN+rVV10, a gap as narrow as this crystal's is often half the real one, or less."]}, "run_times": {"this_property": ["Our DFT code, r²SCAN single point, 2 runs (3 atoms): 6 s (108 k-points) and 6 s (500 k-points) on 4 vCPUs (AMD EPYC).", "Our DFT code, r²SCAN single point with band energies, 5 runs (3 atoms, 256 k-points): from 5 s (bands at 15 k-points) to 9 s (bands at 156 k-points) on 4 vCPUs (AMD EPYC), summing to 31 s.", "Our DFT code, HSE06 single point with band energies, 2 runs (3 atoms, 196 k-points, bands at 3 k-points): 26 to 27 s each on 16 vCPUs (AMD EPYC).", "Our DFT code, r²SCAN DFPT permittivity and Born charges with their ground state (3 atoms, 108 k-points): 91 s on 4 vCPUs (AMD EPYC).", "Our DFT code, r²SCAN DFPT Γ-point phonons with their ground state (3 atoms, 108 k-points): 2.6 min on 4 vCPUs (AMD EPYC).", "pydefect, finite-size charge corrections, 65 runs: 2 to 26 s each on 4 vCPUs, summing to 4.8 min.", "Its runs, timed or not, include those on the perfect crystal, and any on an element, but not those behind its hull of competing phases."]}}